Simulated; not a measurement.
{"formula": "Cs2NpSe3", "space_group": "C2/m", "property": "Mössbauer parameters", "of": {"nucleus": "237Np"}, "method": {"name": "r²SCAN+rVV10", "program": "dft", "known_error": "In our tests its isomer shifts missed 6 measured ones by 6 mm/s on average, of a range of 92."}, "notes": ["The parameters are for atoms at rest. They are calculated with harder PAW data than usual. Velocities are for the γ ray of 59.54 keV. The coupling is eQVzz, for the ground level's tabulated quadrupole moment Q of +3886 mb (Stone, IAEA, INDC(NDS)-0833, 2021).", "The isomer shift is against NpAl₂, from the density at the nucleus by a straight line that is fitted to the measured shifts of 6 sites. So few sites, of which only one is in a metal, make the known error itself unsure. The one of Np(VI) was missed by 16 mm/s when it was left out of the fit. We haven't compared this nucleus's calculated couplings with measured ones.", "Spin–orbit coupling is left out, which can move the gradients at and beside Np. In our tests it moved some heavy elements' by next to nothing, and Bi's in Bi₂Se₃ by over half.", "The gradients are those of the magnetic state, whose order, uneven filling of the orbitals or slight distortion can give a site a gradient or an asymmetry that the structure's symmetry forbids.", "The remaining notes are on the crystal's structure and ground state.", "A partly filled 5f shell has several states in r²SCAN, and a calculation can end in one that is up to 0.1 eV per atom above the lowest, with another gap and another ranking of the magnetic orders.", "The ground state's moments on neptunium are the spins alone, without the orbital moments that spin–orbit coupling brings. The real moments on neptunium, and their order, may be quite different, or they may vanish.", "r²SCAN puts the filled 5f levels of neptunium too high and the empty ones too low, so the real gap may be much wider than r²SCAN's.", "With spin–orbit coupling a gap in r²SCAN+rVV10 is usually too narrow, so it needn't be nearer the real one than the gap without.", "r²SCAN+rVV10 can choose the wrong magnetic order, or give one to a crystal that really has none."], "caution": "The crystal's structure or ground state is in some doubt; see the notes after the results.", "values": {"sites": {"Np": {"isomer_shift_mm_per_s": 3, "quadrupole_coupling_mm_per_s": null}}}, "structure": {"cell": {"a": 7.776, "b": 13.391, "c": 8.697, "beta": 107.53}, "sites": [["Cs", "2a", 0, 0, 0], ["Cs", "2d", 0, 0.5, 0.5], ["Cs", "4g", 0, 0.3538, 0], ["Np", "4h", 0, 0.1682, 0.5], ["Se", "4i", 0.1719, 0, 0.6871], ["Se", "8j", 0.2347, 0.1975, 0.3037]], "relaxed_in": "r²SCAN+rVV10", "starting_structure": "a guess, made by putting other elements into another crystal's structure, and relaxing or resizing it with learned potentials"}, "ground_state": {"method": "r²SCAN+rVV10", "program": "dft", "energy_above_hull_meV_per_atom": 0, "magnetic_order": "antiferromagnetic"}, "notes_on_the_results": {"notes": ["At Np the calculation gives a quadrupole coupling eQVzz of −4.87 mm/s, from Vzz = −2.49 at 49° to its shortest bond (to Se) and η = 0.65, with Vzz in 10²¹ V/m².", "No quadrupole coupling is given as a value, since the f shell may be partly filled, and this calculation can't be relied on for which of its orbitals are filled.", "No hyperfine field is given, since at Np it usually comes mostly from the 5f electrons' orbital moment, which needs spin–orbit coupling.", "The remaining notes are on the crystal's structure and ground state.", "The ground state's band edges weren't searched for again with spin–orbit coupling, so its gap with that may be too wide."]}, "run_times": {"this_property": ["r²SCAN+rVV10 single point with electric field gradients (24 atoms, 64 k-points, spin-polarised, 800 eV cutoff): 14 min on 32 vCPUs (Intel Xeon)."]}}